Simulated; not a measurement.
{"formula": "Sm2MgIrO6", "space_group": "P2_1/c", "property": "electronic permittivity and Born charges", "method": {"name": "HSE06 perturbation theory, with the ions held, on the structure from r²SCAN, in its magnetic order", "program": "our DFT code", "known_error": "In our tests of HSE06 on 15 magnetic insulators, beside four in which it gave no value or didn't finish, the electronic permittivity was typically 6% from the measured one, and no crystal's mean error was much over 10%, except in two compounds of Eu, whose values were 20 and 51% too high, but no tested crystal had 4f in the core or had a moment on a 4d or 5d metal."}, "notes": ["The indices and the reflectance, at normal incidence, hold well below the gap and above the vibrations, and the polarisability is by Clausius and Mossotti's relation. A single permittivity is a mean over directions, and the single index and the reflectance follow from the mean electronic permittivity. The principal indices are listed lowest first, and the birefringence is their spread.", "Tensors have x along a and y in the plane of a and b, and a Born tensor is that of the atom at its site's listed position, with a row for each direction of the field. An element's sites are numbered in the structure's order.", "The structure's stability wasn't tested in HSE06.", "The values leave out spin–orbit coupling.", "The remaining notes are on the crystal's structure and ground state.", "Sm is calculated as trivalent, with its 4f electrons held in the core, so their moment and levels are left out. Its PAW file is pslibrary's, regenerated with an added f projector that was set by agreement with VASP.", "Sm's empty 4f level may really lie below the conduction band, and narrow the gap.", "The ground state's values with spin–orbit coupling are our DFT code's without it, plus the changes that VASP finds in r²SCAN, since our DFT code can't add it with our PAW files that hold 4f electrons in the core.", "The magnetic orders were compared without spin–orbit coupling, which is strong on Ir, and can change which is lowest.", "r²SCAN can choose the wrong magnetic order, or give one to a crystal that really has none."], "caution": "Some of these results are doubtful; see the notes after them.", "values": {"electronic_permittivity": 4.74, "refractive_index": 2.18, "principal_refractive_indices": [2.137, 2.197, 2.2], "birefringence": 0.063, "reflectance_below_the_gap": 0.137, "electronic_polarisability_Å3_per_formula_unit": 15.7, "electronic_permittivity_tensor": [[4.57, 0, -0.03], [0, 4.82, 0], [-0.03, 0, 4.84]], "born_charges_e": [{"site": "Sm", "mean": 4.05, "tensor": [[4.13, -0.09, -0.28], [-0.32, 4.15, 0.24], [0.09, 0.5, 3.87]]}, {"site": "Mg", "mean": 2.53, "tensor": [[2.39, -0.15, 0.35], [0.33, 2.62, 0.04], [-0.29, 0.07, 2.58]]}, {"site": "Ir", "mean": 3.27, "tensor": [[2.61, -0.71, 0.47], [-0.94, 3.42, 0.23], [0.16, 0.25, 3.78]]}, {"site": "O1", "mean": -2.35, "tensor": [[-2.19, -0.19, -0.5], [-0.25, -1.93, 0.13], [-0.49, 0.23, -2.94]]}, {"site": "O2", "mean": -2.21, "tensor": [[-2.44, 0.31, 0.04], [0.16, -2.16, -0.08], [0.23, -0.09, -2.02]]}, {"site": "O3", "mean": -2.38, "tensor": [[-2.0, -0.57, 0.32], [-0.51, -3.08, 0.5], [0.24, 0.53, -2.08]]}]}, "structure": {"cell": {"a": 5.386, "b": 5.723, "c": 9.399, "beta": 125.06}, "sites": [["Sm", "4e", 0.27, 0.0689, 0.748], ["Mg", "2a", 0, 0, 0], ["Ir", "2d", 0.5, 0, 0.5], ["O", "4e", 0.1487, 0.0311, 0.2528], ["O", "4e", 0.2473, 0.7011, 0.0547], ["O", "4e", 0.3659, 0.2044, 0.053]], "relaxed_in": "r²SCAN", "starting_structure": "a calculated one from the Materials Project"}, "ground_state": {"method": "r²SCAN", "program": "our DFT code", "energy_above_hull_meV_per_atom": 0, "magnetic_order_without_4f_moments": "antiferromagnetic"}, "notes_on_the_results": {"notes": ["Where the gap without exact exchange is narrow or closed, as it is here, HSE06's electronic permittivity can be far off.", "The remaining notes are on the crystal's structure and ground state.", "The ground state's band edges weren't searched for again with spin–orbit coupling, so its gap with that may be too wide.", "Without a U, the gap in r²SCAN of a compound with moments on an open d shell can be several times too narrow.", "Spin–orbit coupling takes the ground state's largest spin moment from 0.45 to 0.28 μB, as VASP has it in r²SCAN."]}, "run_times": {"this_property": ["Our DFT code, HSE06 single point (40 atoms, 16 k-points, spin-polarised): 14 min on 16 vCPUs (AMD EPYC).", "Our DFT code, HSE06 DFPT permittivity and Born charges with their ground state (40 atoms, 16 k-points, spin-polarised): 63 min on 32 vCPUs (AMD EPYC).", "Together these used 37 vCPU-hours."]}}